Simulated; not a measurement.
{"formula": "Ca2Pt5Ge3", "space_group": "Ibam", "property": "electric field gradients and quadrupole couplings", "method": {"name": "r²SCAN", "program": "dft", "known_error": "These runs use's own PAW data, which differ from the ground state's."}, "notes": ["The gradients are for atoms at rest. Vzz is the tensor's principal value of largest size. A coupling is the size of eQVzz/h, for the isotope's tabulated quadrupole moment Q (Stone, IAEA, INDC(NDS)-0833, 2021). A site's number counts its element's sites in the structure's order.", "Spin–orbit coupling is left out, which can move the gradients at and beside Pt. In our tests it moved some heavy elements' by next to nothing, and Bi's in Bi₂Se₃ by over half."], "caution": "Some of these results are doubtful; see the notes after them.", "structure": {"cell": {"a": 9.781, "b": 13.351, "c": 5.751}, "sites": [["Ca", "8j", 0.231, 0.3619, 0], ["Pt", "4a", 0, 0, 0.25], ["Pt", "8g", 0, 0.2148, 0.25], ["Pt", "8j", 0.1063, 0.6281, 0], ["Ge", "4b", 0.5, 0, 0.25], ["Ge", "8j", 0.1492, 0.1094, 0]], "relaxed_in": "r²SCAN", "starting_structure": "a guess, made by putting other elements into another crystal's structure, and relaxing or resizing it with learned potentials"}, "values": {"sites": {"Ca": {"Vzz_1e21_V_per_m2": 2.62, "asymmetry": 0.01, "isotope": "43Ca", "quadrupole_coupling_size_MHz": 2.58, "highest_NQR_line_MHz": 0.554}, "Pt1": {"Vzz_1e21_V_per_m2": -7.41, "asymmetry": 0.12, "Vzz_axis": "along b"}, "Pt2": {"Vzz_1e21_V_per_m2": 18.7, "asymmetry": 0.16, "Vzz_axis": "at 50° to its shortest bond (to Ge)"}, "Pt3": {"Vzz_1e21_V_per_m2": -12.5, "asymmetry": 0.33, "Vzz_axis": "at 57° to its shortest bond (to Ge)"}, "Ge1": {"Vzz_1e21_V_per_m2": -6.21, "asymmetry": 0.47, "isotope": "73Ge", "quadrupole_coupling_size_MHz": 29.5, "highest_NQR_line_MHz": 4.82}, "Ge2": {"Vzz_1e21_V_per_m2": -5.9, "asymmetry": 0.24, "isotope": "73Ge", "quadrupole_coupling_size_MHz": 28.0, "highest_NQR_line_MHz": 4.64}}}, "ground_state": {"method": "r²SCAN", "program": "dft", "energy_above_hull_meV_per_atom": 19, "magnetic_order": "none"}, "notes_on_the_results": {"notes": ["By Löwdin's projections in the DFT code, Pt1's d orbitals hold 8.99 electrons, and dxy + dx²−y² − (dxz + dyz)/2 − dz² is +0.01, with z along the axis of Vzz; Pt2's d orbitals hold 9.02 electrons, and dxy + dx²−y² − (dxz + dyz)/2 − dz² is −0.06, with z along the axis of Vzz; Pt3's d orbitals hold 9.00 electrons, and dxy + dx²−y² − (dxz + dyz)/2 − dz² is +0.02, with z along the axis of Vzz. These counts move charge from anions to cations, so they compare only between sites with like neighbours, and to about 0.03 electron. A positive imbalance makes Vzz more positive, but uneven p orbitals, which aren't counted, often outweigh it.", "The gradient at Pt1, Pt2 and Pt3 is what is left of large parts that cancel.", "At Ca, Ge1 and Ge2, a coarser mesh of k-points may change the gradient by up to a quarter, or by 0.04 × 10²¹ V/m² where it is small.", "We haven't compared a gradient at Pt1, Pt2 and Pt3 with measurement, so the known error doesn't cover it."]}, "run_times": {"this_property": ["r²SCAN single point with electric field gradients (20 atoms, 540 k-points): 62 s on 16 vCPUs (Intel Xeon).", "r²SCAN single point with electric field gradients on a coarser k-mesh as a check (20 atoms, 288 k-points): 2.8 min on 4 vCPUs (Intel Xeon).", "r²SCAN single point (20 atoms, 288 k-points): 21 s on 16 vCPUs (AMD EPYC).", "Together these used 33 vCPU-minutes."]}}